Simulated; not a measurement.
{"formula": "BaPdPt2Ga4", "space_group": "R-3m", "property": "electric field gradients and quadrupole couplings", "method": {"name": "r²SCAN", "program": "our DFT code", "known_error": "These runs use's own PAW data, which differ from the ground state's."}, "notes": ["The gradients are for atoms at rest. Vzz is the tensor's principal value of largest size. A coupling is the size of eQVzz/h, for the isotope's tabulated quadrupole moment Q (Stone, IAEA, INDC(NDS)-0833, 2021). A site's number counts its element's sites in the structure's order.", "Spin–orbit coupling is left out, which can move the gradients at and beside Pt. In our tests it moved some heavy elements' by next to nothing, and Bi's in Bi₂Se₃ by over half.", "We haven't compared a gradient at Pt with measurement, so the known error doesn't cover it."], "caution": "Some of these results are doubtful; see the notes after them.", "structure": {"cell": {"a": 4.309, "c": 29.249}, "sites": [["Ba", "3a", 0, 0, 0], ["Pd", "3b", 0, 0, 0.5], ["Pt", "6c", 0, 0, 0.2256], ["Ga", "6c", 0, 0, 0.1331], ["Ga", "6c", 0, 0, 0.4097]], "relaxed_in": "r²SCAN", "starting_structure": "a calculated one from the Alexandria database"}, "values": {"sites": {"Ba": {"Vzz_1e21_V_per_m2": -0.33, "asymmetry": 0.0, "isotope": "137Ba", "quadrupole_coupling_size_MHz": 1.89, "highest_NQR_line_MHz": 0.943}, "Pd": {"Vzz_1e21_V_per_m2": 0.19, "asymmetry": 0.0, "isotope": "105Pd", "quadrupole_coupling_size_MHz": 3.08, "highest_NQR_line_MHz": 0.925}, "Pt": {"Vzz_1e21_V_per_m2": 3.9, "asymmetry": 0.0, "Vzz_axis": "along c (towards a neighbouring Ga)"}, "Ga1": {"Vzz_1e21_V_per_m2": 6.63, "asymmetry": 0.0, "isotope": "69Ga", "quadrupole_coupling_size_MHz": 27.4, "highest_NQR_line_MHz": 13.7}, "Ga2": {"Vzz_1e21_V_per_m2": -2.73, "asymmetry": 0.0, "isotope": "69Ga", "quadrupole_coupling_size_MHz": 11.3, "highest_NQR_line_MHz": 5.64}}}, "ground_state": {"method": "r²SCAN", "program": "our DFT code", "energy_above_hull_meV_per_atom": 86, "magnetic_order": "none"}, "notes_on_the_results": {"notes": ["By Löwdin's projections in our DFT code, Pt's d orbitals hold 9.01 electrons, and dxy + dx²−y² − (dxz + dyz)/2 − dz² is −0.07, with z along the axis of Vzz. These counts move charge from anions to cations, so they compare only between sites with like neighbours, and to about 0.03 electron. A positive imbalance makes Vzz more positive, but uneven p orbitals, which aren't counted, often outweigh it.", "The gradient at Pd and Pt is what is left of large parts that cancel. In our repeats of gradients over 0.3 × 10²¹ V/m² that passed our other checks, our DFT code's and VASP's sizes differed by over a quarter at 3 of 36 sites of Pd.", "At Ba, Pd, Ga1 and Ga2, a coarser mesh of k-points may change the gradient by up to a quarter, or by 0.04 × 10²¹ V/m² where it is small."]}, "run_times": {"this_property": ["Our DFT code, r²SCAN single point with electric field gradients (8 atoms, 2,700 k-points): 98 s on 4 vCPUs (Intel Xeon).", "Our DFT code, r²SCAN single point with electric field gradients on a coarser k-mesh as a check (8 atoms, 1,350 k-points): 66 s on 4 vCPUs (Intel Xeon).", "Our DFT code, r²SCAN single point (8 atoms, 722 k-points): 29 s on 4 vCPUs (AMD EPYC).", "Together these used 13 vCPU-minutes."]}}